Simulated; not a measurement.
{"formula": "CaAgBi", "space_group": "P-62m", "property": "electric field gradients and quadrupole couplings", "method": {"name": "r²SCAN+rVV10", "program": "dft", "known_error": "These runs use's own PAW data, which differ from the ground state's."}, "notes": ["Spin–orbit coupling is left out, which can move the gradients at and beside Bi. In our tests it moved some heavy elements' by next to nothing, and Bi's in Bi₂Se₃ by over half."], "caution": "Some of these results are doubtful; see the notes after them.", "structure": {"cell": {"a": 7.636, "c": 4.616}, "sites": [["Ca", "3f", 0.4212, 0, 0], ["Ag", "3g", 0.7552, 0, 0.5], ["Bi", "1a", 0, 0, 0], ["Bi", "2d", "1/3", "2/3", 0.5]], "relaxed_in": "r²SCAN+rVV10", "starting_structure": "a calculated one from the Open Quantum Materials Database"}, "values": {"sites": {"Ca": {"Vzz_1e21_V_per_m2": 1.02, "asymmetry": 0.22, "isotope": "43Ca", "quadrupole_coupling_size_MHz": 1.0, "highest_NQR_line_MHz": 0.214}, "Ag": {"Vzz_1e21_V_per_m2": 1.66, "asymmetry": 0.1}, "Bi1": {"Vzz_1e21_V_per_m2": 30.9, "asymmetry": 0.0, "Vzz_axis": "along c", "isotope": "209Bi", "quadrupole_coupling_size_MHz": 315, "highest_NQR_line_MHz": 52.6}, "Bi2": {"Vzz_1e21_V_per_m2": -35.8, "asymmetry": 0.0, "Vzz_axis": "along c", "isotope": "209Bi", "quadrupole_coupling_size_MHz": 365, "highest_NQR_line_MHz": 60.8}}}, "ground_state": {"method": "r²SCAN+rVV10", "program": "dft", "energy_above_hull_meV_per_atom": 0, "magnetic_order": "none"}, "notes_on_the_results": {"notes": ["The gradients are for atoms at rest. Vzz is the tensor's principal value of largest size. A coupling is the size of eQVzz/h, for the isotope's tabulated quadrupole moment Q (Stone, IAEA, INDC(NDS)-0833, 2021, and for Bi arXiv:2503.19488). A site's number counts its element's sites in the structure's order.", "By Löwdin's projections in the DFT code, Bi1's p orbital along the axis of Vzz holds 1.34 electrons, and the two across it 1.42 each on average; Bi2's p orbital along the axis of Vzz holds 1.46 electrons, and the two across it 1.36 each on average. These counts move charge from anions to cations, so they compare only between sites with like neighbours, and to about 0.03 electron. In our tests an imbalance of under 0.2 electron followed the gradient poorly.", "At Ca and Ag, a coarser mesh of k-points may change the gradient by up to a quarter, or by 0.04 × 10²¹ V/m² where it is small.", "The remaining notes are on the crystal's structure and ground state.", "The ground state's bands, in r²SCAN+rVV10, touch or overlap only slightly, and that functional can close a real gap."]}, "run_times": {"this_property": ["r²SCAN+rVV10 single point with electric field gradients (9 atoms, 2,178 k-points): 3.8 min on 4 vCPUs (Intel Xeon).", "r²SCAN+rVV10 single point with electric field gradients on a coarser k-mesh as a check (9 atoms, 1,134 k-points): 2.5 min on 4 vCPUs (Intel Xeon).", "r²SCAN+rVV10 single point (9 atoms, 200 k-points): 21 s on 4 vCPUs (AMD EPYC).", "Together these used 27 vCPU-minutes."]}}